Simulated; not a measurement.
{"formula": "CaTcO4Br", "space_group": "C2/m", "property": "refractive index and optical absorption", "method": {"name": "r²SCAN by independent particles, moved to HSE06's gap, without excitons, local fields, phonons or spin–orbit coupling", "program": "dft", "known_error": "In our tests on 54 crystals with direct gaps over 1.2 eV, it missed the refractive index measured below the gap by 3% on average, while Abbe numbers were about a quarter too high, and absorption near the edge was often only half the measured."}, "notes": ["The onsets share the error of HSE06's gap. In our tests on 25 oxides of early transition metals to which it gave 2 to 4 eV, HSE06 missed the measured gap, mostly an edge of absorption, by 0.4 eV on average, and was usually too wide.", "Coordinates of k are in the reciprocal axes of the conventional cell.", "The remaining notes are on the crystal's structure and ground state.", "The gap in r²SCAN is typically 20 to 30% too narrow, by our tests."], "caution": "The crystal's structure or ground state is in some doubt; see the notes after the results.", "structure": {"cell": {"a": 10.317, "b": 7.305, "c": 9.74, "beta": 117.48}, "sites": [["Ca", "4i", 0.1895, 0, 0.2033], ["Tc", "4i", 0.3759, 0, 0.6734], ["O", "4i", 0.2708, 0, 0.4765], ["O", "4i", 0.443, 0, 0.2827], ["O", "8j", 0.1627, 0.3099, 0.2502], ["Br", "4i", 0.117, 0, 0.8857]], "relaxed_in": "r²SCAN", "starting_structure": "a calculated one from the Alexandria database"}, "values": {"refractive_index_at_long_wavelengths": 1.85, "electronic_permittivity": 3.43, "refractive_index_at_589_nm": 1.94, "refractive_index_at_589_nm_by_polarisation": {"at 51° from a": 1.93, "at 23° from c": 1.94, "along b": 1.96}, "birefringence_at_long_wavelengths": 0.006, "birefringence_at_589_nm": 0.033, "abbe_number": 8.9, "onset_of_direct_absorption_at_1_per_μm_eV": 2.83, "onset_above_band_gap_eV": 0.13, "onset_of_direct_absorption_at_10_per_μm_eV": 3.07, "direct_absorption_at_589_nm_per_μm": 0, "efficiency_of_an_ideal_solar_cell_0.5_μm_thick_by_direct_absorption_percent": 6.2}, "ground_state": {"method": "r²SCAN", "program": "dft", "energy_above_hull_meV_per_atom": 3, "magnetic_order": "none"}, "notes_on_the_results": {"notes": ["Every transition is moved up by 0.72 eV, which makes the least direct gap 2.83 eV, as in HSE06. The band gap in HSE06 is 2.71 eV, and without phonons nothing is absorbed between the two.", "The transition across r²SCAN's least direct gap, at a point near k = (0.22, 0, −0.06), is weak: its Kane energy 2|p|²/m is 0.08 eV, as a mean over polarisations. The first transition at that point whose mean Kane energy is 1 eV or more lies 2.42 eV higher.", "The polarisations' onsets lie close together: their spread, from where one reaches 1 per μm to where all do, is 0.02 eV.", "Up to 10 eV, the mean ε₂, smoothed by 0.1 eV, has peaks of 1.5 at 3.2 eV, 6.9 at 5.2 eV, 4.5 at 8.0 eV and 6.7 at 9.1 eV.", "Sunlight (AM1.5G) offers 3.9 mA/cm² above the band gap of 2.71 eV, of which a film 500 nm thick on a mirror, with no reflection at its front, absorbs 2.8 by direct transitions. With only the radiative loss of a perfect absorber with that gap, a film's efficiency would be 6.2%.", "The remaining notes are on the crystal's structure and ground state.", "The crystal's relaxation moved far from the starting structure."]}, "run_times": {"this_property": ["HSE06 single point with band energies (14 atoms, 45 k-points, bands at 7 k-points): 43 s on 16 vCPUs (Intel Xeon).", "r²SCAN single point with independent-particle optics (14 atoms, 63 k-points, 137 bands, k·p interpolation between the k-points): 65 s on 4 vCPUs (Intel Xeon).", "r²SCAN single point with independent-particle optics (14 atoms, 63 k-points, 1 k-point for the optics, 44 empty bands): 25 s on 4 vCPUs (Intel Xeon).", "Together these used 17 vCPU-minutes."]}}